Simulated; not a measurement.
{"formula": "Y3NS3", "space_group": "Pnma", "property": "elastic stiffness", "method": {"name": "r²SCAN, from the stresses under strains of about 1% with the atoms relaxed, at 0 K", "program": "dft", "known_error": "In our tests of r²SCAN on semiconductors and insulators without moments, the bulk modulus was typically 6% from the measured one (167 crystals), and the shear modulus 4%, mostly too high (57)."}, "notes": ["The constants are the independent ones, in Voigt's notation, with x along a and y in the plane of a and b.", "The first three moduli are a polycrystal's, as Hill's means of Reuss's and Voigt's bounds, and they give the sound speeds and the Debye temperature. The hydrostatic bulk modulus is a single crystal's, in the limit of zero pressure. The minimum conductivity is Cahill's estimate of what vibrations alone would carry in the same solid fully disordered, at high temperature, and isn't the crystal's.", "An elastically stable crystal can still have unstable vibrations.", "The remaining notes are on the crystal's structure and ground state.", "The gap in r²SCAN is typically 20 to 30% too narrow, by our tests."], "caution": "The crystal's structure or ground state is in some doubt; see the notes after the results.", "values": {"bulk_modulus_GPa": 73.6, "shear_modulus_GPa": 37.5, "young_modulus_GPa": 96.1, "poisson_ratio": 0.28, "elastically_stable": true, "elastic_constants_GPa": {"C11": 124, "C12": 42.7, "C13": 47.5, "C22": 163, "C23": 54.5, "C33": 98.1, "C44": 49.2, "C55": 44.2, "C66": 23.4}, "density_g_per_cm3": 4.25, "hydrostatic_bulk_modulus_GPa": 72.3, "bulk_modulus_bounds_GPa": [72.3, 74.9], "shear_modulus_bounds_GPa": [35.6, 39.4], "universal_anisotropy_index": 0.57, "bulk_over_shear_modulus": 1.96, "young_moduli_along_x_y_z_GPa": [98.8, 130, 70.1], "linear_compressibilities_along_x_y_z_per_TPa": [4.67, 2.78, 6.39], "longitudinal_sound_speed_km_per_s": 5.39, "transverse_sound_speed_km_per_s": 2.97, "mean_sound_speed_km_per_s": 3.31, "debye_temperature_K": 357, "minimum_lattice_thermal_conductivity_W_per_m_K": 0.83}, "structure": {"cell": {"a": 11.947, "b": 3.82, "c": 12.906}, "sites": [["Y", "4c", 0.0486, 0.25, 0.1419], ["Y", "4c", 0.0644, 0.25, 0.6324], ["Y", "4c", 0.2101, 0.25, 0.8589], ["N", "4c", 0.033, 0.25, 0.798], ["S", "4c", 0.0947, 0.25, 0.4033], ["S", "4c", 0.2764, 0.25, 0.1919], ["S", "4c", 0.3673, 0.25, 0.4904]], "relaxed_in": "r²SCAN", "starting_structure": "a calculated one from the Alexandria database"}, "ground_state": {"method": "r²SCAN", "program": "dft", "energy_above_hull_meV_per_atom": 9, "magnetic_order": "none"}, "notes_on_the_results": {"notes": ["The remaining notes are on the crystal's structure and ground state.", "Learned potentials relaxed some other structures of this formula and put them higher, and DFT didn't calculate them, so one may still be lower."]}, "run_times": {"this_property": ["r²SCAN relaxation in a fixed cell for the elastic constants, 7 runs (28 atoms, 32 k-points): from 11 s (3 steps) to 29 s (5 steps) on 16 vCPUs (AMD EPYC), summing to 2.5 min."]}}